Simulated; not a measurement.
{"formula": "HfNb2Au6", "space_group": "R-3m", "property": "Mössbauer parameters", "of": {"nucleus": "197Au"}, "method": {"name": "r²SCAN", "program": "dft", "known_error": "Those of linear gold(I) were 11 to 38% too small, and those of square-planar gold(III) up to 1.9 mm/s off, most of all where the measured one is near zero."}, "notes": ["Spin–orbit coupling is left out, which can move the gradients at and beside Hf and Au. In our tests it moved some heavy elements' by next to nothing, and Bi's in Bi₂Se₃ by over half.", "The line was fitted to shifts from −1.47 to +2.45 mm/s, so one outside that range may be further off."], "structure": {"cell": {"a": 8.094, "c": 8.36}, "sites": [["Hf", "3a", 0, 0, 0], ["Nb", "6c", 0, 0, 0.3497], ["Au", "18g", 0.334, 0, 0.5]], "relaxed_in": "r²SCAN", "starting_structure": "a calculated one from the Alexandria database"}, "values": {"sites": {"Au": {"isomer_shift_mm_per_s": null, "quadrupole_splitting_mm_per_s": 1.86, "Vzz_1e21_V_per_m2": 17.4, "asymmetry": 0.27, "Vzz_axis": "towards a neighbouring Au"}}}, "ground_state": {"method": "r²SCAN", "program": "dft", "energy_above_hull_meV_per_atom": 27, "magnetic_order": "none"}, "notes_on_the_results": {"notes": ["The parameters are for atoms at rest. Velocities are for the γ ray of 77.3 keV. The splitting has the sign of eQVzz, for the ground level's tabulated quadrupole moment Q of +547 mb (Stone, IAEA, INDC(NDS)-0833, 2021).", "At Au the isomer shift comes out as +2.53 mm/s.", "By Löwdin's projections in the DFT code, Au's d orbitals hold 9.59 electrons, and dxy + dx²−y² − (dxz + dyz)/2 − dz² is −0.03, with z along the axis of Vzz. These counts move charge from anions to cations, so they compare only between sites with like neighbours, and to about 0.03 electron. A positive imbalance makes Vzz more positive, but uneven p orbitals, which aren't counted, often outweigh it.", "The isomer shift is against a source in Pt, from the density at the nucleus by a straight line that is fitted to the measured shifts of 12 sites. It misses those by nearly a fifth of their range, so the shift isn't given as a value."]}, "run_times": {"this_property": ["r²SCAN single point with electric field gradients (9 atoms, 2,500 k-points): 2.5 min on 4 vCPUs (Intel Xeon).", "r²SCAN single point with electric field gradients on a coarser k-mesh as a check (9 atoms, 1,280 k-points): 2.0 min on 4 vCPUs (Intel Xeon).", "r²SCAN single point (9 atoms, 540 k-points): 31 s on 4 vCPUs (AMD EPYC).", "Together these used 20 vCPU-minutes."]}}